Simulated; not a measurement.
{"title": "S (adatom) + Si (top layer) → S (top layer) + Si (adatom), on Si(001)-2×1, with its path", "sort": "an adatom's exchange into the top layer", "process": "epitaxy on Si from the vapour, or its doping, pretreatment or contamination", "equation": "S (adatom) + Si (top layer) → S (top layer) + Si (adatom)", "surface": "Si(001)-2×1: rows of dimers, eight to a cell. It is clean. Before the step it holds one adatom, in the lowest place that was found outside the top layer. The displaced atom ends wherever the lowest path that was found leaves it, which needn't be its own lowest place.", "series": [{"series": "an adatom's exchange into the top layer, as the dopant changes (crystal: Si; face: (001)-2×1; cover: none)", "what_changes": "the dopant", "here": "S"}, {"series": "an adatom's exchange into the top layer, as the crystal changes (dopant: S; face: (001)-2×1; cover: none)", "what_changes": "the crystal", "here": "Si"}, {"series": "an adatom's exchange into the top layer, as the crystal changes (dopant: S; face: (001)-2×1; cover: none; strain: that of growth on Si)", "what_changes": "the crystal", "here": "Si"}, {"series": "an adatom's exchange into the top layer, as the strain changes (dopant: S; crystal: Si; face: (001)-2×1; cover: none)", "what_changes": "the strain", "here": "none"}, {"series": "an adatom's exchange into the top layer, as the top layers change (dopant: S; crystal: Si; face: (001)-2×1; cover: none)", "what_changes": "the top layers", "here": "the crystal's own"}], "method": {"slab": "The slab has 7 atomic layers, and was built at the bulk's r²SCAN+rVV10 lattice constants. Its lowest two layers are held, as is the underside's ending of H. The top's reconstruction and cover were chosen, and weren't tested against others. For this record DFT relaxed all but the 64 held atoms of the slab's 145 (Si₁₁₂H₃₂S), in a periodic cell of 15.37 by 15.37 Å at 90° (2.36 nm²) that is 25 Å high.", "dft": "Plane-wave PAW DFT in our DFT code, with a cutoff of 510 eV (around which the plane waves fade out), the single k-point (0.25, 0.25), Gaussian smearing of 0.02 eV and a dipole correction. Structures were converged on r²SCAN+rVV10's own forces, to 0.03 eV/Å unless a doubt says otherwise, by our optimiser, in which a learned potential only chooses the next point. Each energy is then a single point with a search for lower electronic states, magnetic ones included. The values in HSE06-D3(BJ), rev-vdW-DF2 and RPBE are such single points on r²SCAN+rVV10's structures, and not those methods' own minima or saddles. RPBE has no dispersion term, so can put a state that dispersion binds, as it does a large adsorbed molecule, far too high.", "search": "Paths were searched with the potential PET-MAD (PET-MAD-S 1.6, learned from r²SCAN without spin), with D3(BJ) added. It relaxed 32 chains of images to 8 given ends, and found 32 paths, repeats included. DFT's path ran on past the finished exchange, to an end that was little or no lower, and that tail is left out. 4 of the lowest paths were then tried in DFT. The record gives one that runs downhill from the gas if there is one, and otherwise the lowest, preferring those without side reactions. Each saddle has a negative curvature in DFT, and was followed down on both sides. A lower path, or another reaction altogether, may exist.", "zero_point_terms": "They are harmonic, from the vibrations of 5 atoms at and around the reacting bonds, with all the others held. Each is for r²SCAN+rVV10's own states, and needn't suit a method whose value is between others. ", "warnings": "The optimiser's points go through the program's interface for dynamics, which can warn of a trajectory's energy whenever the search jumps to an unrelated structure. A real change of electronic state at a given structure shows against its single point, and is then listed as a doubt."}, "known_errors": ["This sort of step hasn't been checked against measurements. Where 17 of our saddles' energies from the gas were set against experiments, mostly for small molecules on silicon and metals, r²SCAN+rVV10 was off by 0.38 eV on average (70% of their mean size), and too low in 16. On the same structures the error was 0.30 eV (55%) in rev-vdW-DF2, 0.28 eV (51%) in RPBE.", "In 94 random steps of this kind, a second search with two to four times the tries found a path more than 0.1 eV lower, or one with no barrier, in 6, where barriers averaged 1.0 eV. Six slower ones hadn't ended, and neither search can find a mechanism that wasn't among its routes.", "On our structures, mostly of non-metals, VASP's single points repeated 133 of r²SCAN+rVV10's barriers to 0.008 eV on average (1% of their mean size), and 159 reaction energies to 0.012 eV (1%). A finer k-mesh moved such values by under 0.01 eV on average (under 1%), and by 0.17 eV at most.", "Energies are electronic ones, extrapolated to no smearing, with no zero-point, thermal or entropy terms and no spin–orbit coupling. They hold for this slab and coverage, and the slab's size wasn't varied for this case."], "doubts": ["Some of these results are doubtful; see the notes after them."], "reacting_bonds": {"site_and_mechanism": "the S adatom takes a top Si atom's place, and pushes it out onto the surface"}, "outcome": "5 saddles were found on the path.", "values": [{"quantity": "barrier", "definition": "The energy of saddle 4 less that of the surface before the step. It's the path's largest rise from a minimum to a later saddle.", "eV": {"r²SCAN+rVV10": 2.01, "HSE06-D3(BJ)": 2.05, "rev-vdW-DF2": 1.69, "RPBE": 1.85}, "agreement": "The slab's 3 methods with dispersion span 0.36 eV, or 18% of r²SCAN+rVV10's value.", "zero_point_term_to_add_eV": {"r²SCAN+rVV10": -0.04}}, {"quantity": "reverse barrier", "definition": "The energy of saddle 4 less that of the path's end. It's the largest such rise on the way back from the path's end.", "eV": {"r²SCAN+rVV10": 0.86, "HSE06-D3(BJ)": 0.8, "rev-vdW-DF2": 0.8, "RPBE": 0.82}, "agreement": "The slab's 3 methods with dispersion span 0.06 eV, or 7% of r²SCAN+rVV10's value.", "zero_point_term_to_add_eV": {"r²SCAN+rVV10": 0.0}}, {"quantity": "reaction energy", "definition": "The energy of the path's end less that of the surface before the step. It's negative where the step releases energy. The product is the minimum in which this path ends, and may not be the lowest.", "eV": {"r²SCAN+rVV10": 1.15, "HSE06-D3(BJ)": 1.26, "rev-vdW-DF2": 0.9, "RPBE": 1.03}, "agreement": "The slab's 3 methods with dispersion agree on the sign, and span 0.36 eV, or 31% of r²SCAN+rVV10's value. RPBE, without dispersion, has the same sign as r²SCAN+rVV10.", "zero_point_term_to_add_eV": {"r²SCAN+rVV10": -0.04}}, {"quantity": "reaction energy to the lowest product found", "definition": "The same equation's energy, to the lowest product found, which DFT relaxed from a like state that this or another case had reached on the same face. This case's series take this value. In it Si11 is bonded to Si12, Si8 and Si24; S145 is bonded to Si27, Si12 and Si23.", "eV": {"r²SCAN+rVV10": 0.56, "HSE06-D3(BJ)": 0.63, "rev-vdW-DF2": 0.42, "RPBE": 0.54}, "agreement": "The slab's 3 methods with dispersion agree on the sign, and span 0.21 eV, or 38% of r²SCAN+rVV10's value. RPBE, without dispersion, has the same sign as r²SCAN+rVV10."}], "rate_constants": {"about": "log₁₀ of rates in s⁻¹ over one saddle at one site, by harmonic transition-state theory. Each takes its method's energies, and r²SCAN+rVV10's quantum vibrations of the atoms that the zero-point terms cover, with those under 50 cm⁻¹ raised to that. The spread is that of the methods with dispersion. It isn't the whole error, since tunnelling, other paths, anharmonic motion and the other atoms' entropy are left out. None is given where a barrier is too low for the theory, or from a molecule that the method binds by under 3kT. They haven't been checked against measurements, and aren't rates of growth or etching.", "tables": [{"of": "From the surface before the step over saddle 4. ", "rates": [{"celsius": 400, "log10_per_second": {"r²SCAN+rVV10": -1.8, "HSE06-D3(BJ)": -2.2, "rev-vdW-DF2": 0.5, "RPBE": -0.6}, "spread_in_decades": 2.7}, {"celsius": 600, "log10_per_second": {"r²SCAN+rVV10": 1.6, "HSE06-D3(BJ)": 1.3, "rev-vdW-DF2": 3.4, "RPBE": 2.5}, "spread_in_decades": 2.1}, {"celsius": 800, "log10_per_second": {"r²SCAN+rVV10": 3.8, "HSE06-D3(BJ)": 3.5, "rev-vdW-DF2": 5.2, "RPBE": 4.5}, "spread_in_decades": 1.7}, {"celsius": 1000, "log10_per_second": {"r²SCAN+rVV10": 5.2, "HSE06-D3(BJ)": 5.0, "rev-vdW-DF2": 6.5, "RPBE": 5.9}, "spread_in_decades": 1.5}]}, {"of": "Backwards from the path's end over saddle 4. ", "rates": [{"celsius": 400, "log10_per_second": {"r²SCAN+rVV10": 6.2, "HSE06-D3(BJ)": 6.6, "rev-vdW-DF2": 6.6, "RPBE": 6.5}, "spread_in_decades": 0.4}, {"celsius": 600, "log10_per_second": {"r²SCAN+rVV10": 7.6, "HSE06-D3(BJ)": 8.0, "rev-vdW-DF2": 8.0, "RPBE": 7.9}, "spread_in_decades": 0.4}, {"celsius": 800, "log10_per_second": {"r²SCAN+rVV10": 8.6, "HSE06-D3(BJ)": 8.8, "rev-vdW-DF2": 8.8, "RPBE": 8.7}, "spread_in_decades": 0.2}, {"celsius": 1000, "log10_per_second": {"r²SCAN+rVV10": 9.2, "HSE06-D3(BJ)": 9.4, "rev-vdW-DF2": 9.4, "RPBE": 9.3}, "spread_in_decades": 0.2}]}]}, "notes": ["HSE06-D3(BJ)'s values are less sure, since the program warned of the surface before the step, saddle 1, saddle 2, saddle 3, saddle 4, saddle 5 and the path's end (dispersion reference change)."], "states": {"about": "All of these are r²SCAN+rVV10's, unless a key names another method. An atom's number is its place in the cell, and a bonded neighbour is any atom within about 1.3 times the sum of the covalent radii, which at a saddle can be a mere contact. Energies count from the surface before the step, with any arriving gas far away. An imaginary wavenumber is from DFT's curvature along a direction that the optimiser's model gave, so its size is a lower limit. Bader's charges are left out where their basins were doubtful, and on a slab with covalent bonds between like atoms, where their signs can mislead. Löwdin's are on another scale, and are too positive by the electrons that their orbitals miss, as their mean shows. Atoms' moments are Hirshfeld's. A slab's gap and edges are those of the whole thin slab at its k-points, surface states and underside included, so they aren't the material's own. Those points omit Γ, so they can overstate even the slab's gap, and serve only to compare states. The dipole is the whole cell's, and is positive where its positive end is on top.", "in_order": [{"state": "the surface before the step", "is": "a minimum", "energy_eV": 0.0, "bonded_neighbours_Å": {"Si15": "S145 2.15, Si16 2.31, Si27 2.34, Si31 2.34", "S145": "Si15 2.15, Si16 2.19"}, "loewdin_charges_e": {"Si15": 0.24, "S145": -0.22, "mean of all atoms": 0.04}, "gap_eV": {"r²SCAN+rVV10": 0.62, "HSE06-D3(BJ)": 1.01}, "band_edges_from_the_vacuum_eV": {"r²SCAN+rVV10": {"highest_filled": -5.38, "lowest_empty": -4.76}, "HSE06-D3(BJ)": {"highest_filled": -5.56, "lowest_empty": -4.55}}, "dipole_e_Å": -0.36}, {"state": "the path's start", "is": "a minimum", "energy_eV": 0.0}, {"state": "saddle 1", "is": "a saddle", "energy_eV": 1.47, "imaginary_wavenumber_per_cm": 134, "bonded_neighbours_Å": {"Si15": "S145 2.07, Si27 2.32, Si31 2.34, Si16 2.38", "S145": "Si15 2.07, Si27 2.72"}, "loewdin_charges_e": {"Si15": 0.32, "S145": -0.41, "mean of all atoms": 0.04}, "gap_eV": {"r²SCAN+rVV10": 0.4, "HSE06-D3(BJ)": 0.73}, "dipole_e_Å": -0.49, "other_bonds_since_the_reactants": "Si27–S145 formed, and Si16–S145 parted"}, {"state": "intermediate 1", "is": "a minimum", "energy_eV": 0.9, "other_bonds_since_the_reactants": "Si27–S145 formed, and Si16–S145 parted"}, {"state": "saddle 2", "is": "a saddle", "energy_eV": 1.15, "imaginary_wavenumber_per_cm": 122, "bonded_neighbours_Å": {"Si15": "S145 2.11, Si16 2.31, Si31 2.33, Si27 2.79", "S145": "Si15 2.11, Si27 2.20"}, "loewdin_charges_e": {"Si15": 0.43, "S145": -0.23, "mean of all atoms": 0.04}, "moments_muB": {"cell": 0.0, "Si11": -0.38, "Si12": 0.38}, "gap_eV": {"r²SCAN+rVV10": 0.45, "HSE06-D3(BJ)": 0.78}, "dipole_e_Å": -0.35, "other_bonds_since_the_reactants": "Si27–S145 formed, and Si16–S145 parted"}, {"state": "intermediate 2", "is": "a minimum", "energy_eV": 1.11, "other_bonds_since_the_reactants": "Si27–S145 formed, and Si16–S145 parted"}, {"state": "saddle 3", "is": "a saddle", "energy_eV": 1.95, "imaginary_wavenumber_per_cm": 96, "bonded_neighbours_Å": {"Si15": "Si16 2.32, Si31 2.67, S145 2.33", "S145": "Si27 2.24, Si15 2.33, Si31 2.38"}, "loewdin_charges_e": {"Si15": 0.07, "S145": -0.15, "mean of all atoms": 0.04}, "gap_eV": {"r²SCAN+rVV10": 0.39, "HSE06-D3(BJ)": 0.7}, "dipole_e_Å": -0.36, "other_bonds_since_the_reactants": "Si27–S145 and Si31–S145 formed, and Si15–Si27 and Si16–S145 parted"}, {"state": "intermediate 3", "is": "a minimum", "energy_eV": 1.86, "other_bonds_since_the_reactants": "Si3–Si15, Si27–S145 and Si31–S145 formed, and Si15–Si27, Si15–Si31 and Si16–S145 parted"}, {"state": "saddle 4", "is": "a saddle", "energy_eV": 2.01, "imaginary_wavenumber_per_cm": 149, "bonded_neighbours_Å": {"Si15": "Si16 2.41, Si3 2.50", "S145": "Si31 2.23, Si27 2.26"}, "loewdin_charges_e": {"Si15": 0.1, "S145": -0.22, "mean of all atoms": 0.04}, "gap_eV": {"r²SCAN+rVV10": 0.47, "HSE06-D3(BJ)": 0.8}, "dipole_e_Å": -0.34, "other_bonds_since_the_reactants": "Si3–Si15, Si27–S145 and Si31–S145 formed, and Si15–Si27, Si15–Si31, Si15–S145 and Si16–S145 parted"}, {"state": "intermediate 4", "is": "a minimum", "energy_eV": 1.51, "other_bonds_since_the_reactants": "Si3–Si15, Si4–Si15, Si16–Si47, Si27–S145 and Si31–S145 formed, and Si15–Si27, Si15–Si31, Si15–S145 and Si16–S145 parted"}, {"state": "saddle 5", "is": "a saddle", "energy_eV": 1.56, "imaginary_wavenumber_per_cm": 98, "bonded_neighbours_Å": {"Si15": "Si4 2.39, Si3 2.49, Si16 2.62", "S145": "Si27 2.20, Si31 2.21"}, "loewdin_charges_e": {"Si15": 0.01, "S145": -0.24, "mean of all atoms": 0.04}, "gap_eV": {"r²SCAN+rVV10": 0.21, "HSE06-D3(BJ)": 0.54}, "dipole_e_Å": -0.35, "other_bonds_since_the_reactants": "Si3–Si15, Si4–Si15, Si27–S145 and Si31–S145 formed, and Si15–Si27, Si15–Si31, Si15–S145 and Si16–S145 parted"}, {"state": "the path's end", "is": "a minimum", "energy_eV": 1.15, "bonded_neighbours_Å": {"Si15": "Si4 2.31, Si3 2.34", "S145": "Si31 2.27, Si27 2.31, Si16 2.40"}, "loewdin_charges_e": {"Si15": 0.14, "S145": -0.12, "mean of all atoms": 0.04}, "gap_eV": {"r²SCAN+rVV10": 0.3, "HSE06-D3(BJ)": 0.61}, "dipole_e_Å": -0.29, "other_bonds_since_the_reactants": "Si3–Si15, Si4–Si15, Si27–S145 and Si31–S145 formed, and Si15–Si16, Si15–Si27, Si15–Si31 and Si15–S145 parted"}]}, "structures": {"about": "Positions in Å of the reacting groups and the atoms that hold them, with the vacuum along +z. The slab is periodic in its plane, so two bonded atoms may be printed a cell apart. The minima and saddles are r²SCAN+rVV10's.", "the path's start": "Si3 8.75 15.44 14.56; Si4 10.96 15.39 15.29; Si15 8.54 11.53 14.80; Si16 10.85 11.53 14.80; Si27 7.78 9.58 13.77; Si31 7.78 13.48 13.76; S145 9.66 11.53 16.64", "saddle 1": "Si3 8.69 15.54 14.51; Si4 10.91 15.39 15.24; Si15 8.31 11.67 14.97; Si16 10.68 11.55 14.66; Si27 7.70 9.73 13.85; Si31 7.75 13.56 13.72; S145 6.98 10.75 16.26", "saddle 2": "Si3 8.83 15.42 14.49; Si4 11.02 15.34 15.22; Si15 8.87 11.75 14.82; Si16 11.13 11.66 15.29; Si27 7.63 9.45 13.87; Si31 7.86 13.50 13.66; S145 7.32 10.62 15.71", "saddle 3": "Si3 8.76 15.21 14.59; Si4 11.03 15.36 15.32; Si15 8.94 12.55 16.01; Si16 10.71 11.75 14.76; Si27 7.69 9.53 13.77; Si31 7.85 13.29 13.69; S145 7.23 11.37 14.96", "saddle 4": "Si3 8.64 15.04 14.81; Si4 11.00 15.29 15.22; Si15 9.29 13.13 16.27; Si16 10.66 11.96 14.66; Si27 7.70 9.66 13.79; Si31 7.76 13.28 13.58; S145 7.40 11.57 14.96", "saddle 5": "Si3 8.51 15.08 14.93; Si4 10.89 15.26 14.83; Si15 9.97 13.95 16.60; Si16 10.62 12.02 14.96; Si27 7.70 9.62 13.73; Si31 7.77 13.27 13.65; S145 7.68 11.47 14.93", "the path's end": "Si3 8.33 15.25 15.04; Si4 10.88 15.33 14.93; Si15 9.73 14.21 16.60; Si16 10.62 11.68 15.28; Si27 7.83 9.58 13.71; Si31 7.79 13.41 13.65; S145 8.25 11.54 14.86"}, "notes_on_the_results": {"doubts": ["In at least one state a bare dimer is flat, with opposed spins, where the clean face's are buckled. ", "The program warned of the lowest product in HSE06-D3(BJ) (dispersion reference change).", "The single point of saddle 2, whose energy is the one used, lies 0.06 eV below the run that made its structure, so the two are probably in different electronic states."]}, "run_times": ["relaxations with the learned potential PET-MAD and D3(BJ), 5 runs (145 atoms): 108 to 266 s each on 8 vCPUs (AMD EPYC).", "r²SCAN+rVV10 relaxation in our DFT code, with the learned potential PET-MAD choosing the steps, 11 runs (145 atoms): 45 to 284 s each on 16 vCPUs (AMD EPYC, Intel Xeon).", "r²SCAN+rVV10 single point in our DFT code, with a search for lower electronic states, 32 runs (145 atoms): 129 to 851 s each on 16 vCPUs (AMD EPYC, AMD EPYC 9755, Intel Xeon, Intel Xeon 6975P-C).", "search for the step's paths with the learned potential PET-MAD and D3(BJ) (145 atoms): 5,318 s on 16 vCPUs (AMD EPYC).", "r²SCAN+rVV10 search for saddles and their ends in our DFT code, with the learned potential PET-MAD choosing the steps, 2 runs (145 atoms): 3,420 to 21,522 s each on 16 vCPUs (AMD EPYC, Intel Xeon).", "rev-vdW-DF2 single point in our DFT code, with a search for lower electronic states, 2 runs (145 atoms): 84 to 106 s each on 16 vCPUs (AMD EPYC, Intel Xeon 6975P-C).", "RPBE single point in our DFT code, with a search for lower electronic states, 2 runs (145 atoms): 64 s each on 16 vCPUs (AMD EPYC).", "HSE06-D3(BJ) single point in our DFT code, with a search for lower electronic states, 2 runs (145 atoms): 538 to 705 s each on 16 vCPUs (AMD EPYC).", "rev-vdW-DF2 single points on 6 structures in our DFT code, with a search for lower electronic states (145 atoms): 1,815 s on 16 vCPUs (Intel Xeon).", "RPBE single points on 6 structures in our DFT code, with a search for lower electronic states (145 atoms): 846 s on 16 vCPUs (Intel Xeon).", "HSE06-D3(BJ) single points on 6 structures in our DFT code, with a search for lower electronic states (145 atoms): 8,601 s on 16 vCPUs (AMD EPYC 9755).", "r²SCAN+rVV10 force constants by finite differences in our DFT code, 7 runs (145 atoms): 439 to 1,044 s each on 16 vCPUs (AMD EPYC, AMD EPYC 9755, Intel Xeon, Intel Xeon 6975P-C, Intel Xeon Platinum 8488C)."]}